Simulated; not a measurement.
{"fragment": "Si3H8", "formula": "Si3H8", "face": "PtSi(011)", "about": "Part of a network of reactions for the thermal atomic layer deposition of PtSi on itself. The slab was cut from the crystal at rev-vdW-DF2's lattice (a = 5.657, b = 3.626, c = 5.967 Å), and is 8.2 Å thick, with its lowest 50% of atoms held and Si outermost. In rev-vdW-DF2 it had the lowest surface energy of 37 endings of 9 low-index faces that aren't polar, each in its smallest cell, at chemical potentials midway between those of the film's equilibria with its two neighbouring solids. In rev-vdW-DF2's tests of this slab with Cl, CO and an adatom, a finer k-mesh than the energies' moved an energy of adsorption by up to 0.02 eV (1.4%), and more held layers by 0.11 eV (9.7%), where the percentages are of those energies' mean size.", "method": "Plane-wave PAW DFT. rev-vdW-DF2 made the structures and vibrations, from starts that learned potentials proposed, and r²SCAN+rVV10, optB88-vdW and RPBE are single points on those structures. optB88-vdW is close kin to rev-vdW-DF2, so their agreement shows little, and RPBE has no dispersion, so it binds large fragments too weakly. A star marks what is adsorbed. Each fragment is alone in its cell on a clean face, where a film that grows is crowded and rough. Energies are electronic, with no zero-point energy unless they say so. The slab is Pt48Si48, with its lowest 48 atoms held, in a cell of 1.58 nm² by 27.5 Å, with a dipole correction. Its k-mesh is 2×2 shifted for structures and 2×2 shifted for energies, which are extrapolated from a Gaussian smearing of 0.2 eV. Each energy had a search for lower electronic states. rev-vdW-DF2's also tested for a magnet, and the other methods have spin only where it found one. Free molecules and solids were relaxed in rev-vdW-DF2 too, in cells and meshes of their own, and each method has one cutoff for them and the slab. Atoms count as bonded within 1.22 times the sum of their covalent radii plus 0.1 Å, and hollows of different stacking aren't told apart. Wavenumbers are with the slab held still, so by the reduced mass the stretch of a bond to one of its atoms is too low, by up to about half where that atom is much the lighter.", "search": "The learned potential PET-MAD relaxed 112 starts, which were made by bringing the free molecule down onto the face, so a form that lies behind a barrier isn't among them. It then tried 64 changes to the lowest. Another learned potential relaxed 144 more starts. DFT relaxed 5 of the proposed structures.", "known_errors": ["Against 9 binding energies of H, O and small molecules on Ru, Rh and Ir, derived from measurements, the mean absolute error was 0.33 eV (29% of the mean size) in rev-vdW-DF2, 0.49 (43%) in r²SCAN+rVV10, 0.33 (29%) in optB88-vdW and 0.29 (25%) in RPBE. In rev-vdW-DF2, all of them were too strong. RPBE's error is mostly that of NH₃ and two alkanes, which it binds too weakly or not at all. In rev-vdW-DF2, 7 differences between them of over 0.2 eV (0.61 on average) were 25% off, and 100% had the right sign. So rev-vdW-DF2 missed our pass mark (0.2 eV and 25%, with differences under 50% off and 85% right in sign). Trends between faces are barely tested. No measured case had a halogen, a precursor or a large ligand, or was on Mo or a compound.", "A random 75 early fragments were searched again, about three times as hard and from another seed. In rev-vdW-DF2 that found a state over 0.1 eV lower (3% of a mean formation energy) in 6 of them, by at most 0.8 eV. The larger ones among them had had about 50 to 65 starts on PET-MAD, where later ones have 112."], "adsorption_energy_eV": {"reaction": "Si3H8(g) → Si3H8*", "rev-vdW-DF2": -0.48, "r²SCAN+rVV10": -0.51, "optB88-vdW": -0.59, "RPBE": 0.3, "range": "0.89 eV, 189% of their mean size (0.11 eV without RPBE)", "signs": "differ, but only by RPBE's"}, "formation_energy_eV": {"reaction": "3 SiH4(g) → Si3H8* + 2 H2(g)", "rev-vdW-DF2": -0.33, "r²SCAN+rVV10": -0.33, "optB88-vdW": -0.4, "RPBE": 0.5, "range": "0.90 eV, 231% of their mean size (0.07 eV without RPBE)", "signs": "differ, but only by RPBE's"}, "desorption": {"about": "Whole, by detailed balance with an ideal gas, assuming that every collision sticks with no barrier, on 15 sites a nm². It may react sooner. The adsorbate's atoms vibrate harmonically on a rigid slab, with imaginary modes and those under 50 cm⁻¹ raised to that, which understates the entropy of what is loosely bound.", "°C": [200, 300, 400], "rev-vdW-DF2_zero_point_change_on_adsorbing_eV": 0.01, "free_energy_of_adsorption_at_10_Pa_eV": {"rev-vdW-DF2": [0.74, 0.98, 1.22], "r²SCAN+rVV10": [0.71, 0.95, 1.19], "optB88-vdW": [0.63, 0.87, 1.11]}, "log10_rate_constant_per_s": {"rev-vdW-DF2": [11.8, 12.5, 13.0], "r²SCAN+rVV10": [11.5, 12.3, 12.8], "optB88-vdW": [10.7, 11.6, 12.2], "range": [1.1, 0.9, 0.8]}, "unbound_at_this_structure_or_too_weakly_bound_for_a_rate_in": ["RPBE"]}, "in_rev-vdW-DF2": {"bonded": "no bond to the slab", "bonds_to_the_slab_Å": "none, and the nearest contact is 3.00 Å", "own_bonds_Å": {"Si1–H2": 1.5, "Si1–H3": 1.5, "Si1–H4": 1.5, "Si1–Si5": 2.35, "Si5–H6": 1.5, "Si5–H7": 1.5, "Si5–Si8": 2.35, "Si8–H9": 1.5, "Si8–H10": 1.5, "Si8–H11": 1.5}, "bader_charge_e": -0.05, "bader_charges_e": {"Si1": 1.93, "Si5": 1.26, "Si8": 1.93}, "work_function_eV": {"clean": 5.07, "with_it": 5.04}, "largest_move_of_a_slab_atom_Å": 0.02, "wavenumbers_cm-1": "28 32 39 53 64 93 99 140 171 336 374 404 429 444 540 545 652 667 832 846 891 896 904 909 914 2104 2118 2121 2124 2131 2136 2138 2145", "structure_Å": "Si1 0.00 0.00 3.15; H2 0.70 -0.02 4.47; H3 0.89 -0.66 2.14; H4 -0.21 1.43 2.75; Si5 -2.03 -1.17 3.37; H6 -3.07 -0.68 2.41; H7 -2.57 -0.96 4.75; Si8 -1.63 -3.47 3.05; H9 -0.72 -3.68 1.88; H10 -0.95 -4.00 4.27; H11 -2.89 -4.24 2.82"}, "run_times": ["a search for a fragment's poses with the learned potential PET-MAD (107 atoms): 632 s on 16 vCPUs (AMD EPYC).", "relaxations with a learned potential, and not DFT (107 atoms): 22 s on one shared H100.", "rev-vdW-DF2 relaxation of a slab, 6 runs (96 to 107 atoms): 43 to 387 s each on 16 vCPUs (AMD EPYC).", "rev-vdW-DF2 single point on a slab, with a search for lower electronic states, 3 runs (96 to 107 atoms): 36 to 480 s each on 16 vCPUs (AMD EPYC, Intel Xeon).", "r²SCAN+rVV10 single point on a slab, with a search for lower electronic states, 2 runs (96 to 107 atoms): 139 to 182 s each on 16 vCPUs (AMD EPYC).", "optB88-vdW single point on a slab, with a search for lower electronic states, 2 runs (96 to 107 atoms): 39 to 65 s each on 16 vCPUs (AMD EPYC).", "RPBE single point on a slab, with a search for lower electronic states, 2 runs (96 to 107 atoms): 25 to 58 s each on 16 vCPUs (AMD EPYC).", "rev-vdW-DF2 force constants of an adsorbate by finite differences in the DFT code, 2 runs (107 atoms): 622 to 1,121 s each on 16 vCPUs (AMD EPYC, Intel Xeon)."]}